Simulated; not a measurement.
{"formula": "YNi2Sn", "space_group": "Pmma", "property": "Mössbauer parameters", "of": {"nucleus": "119Sn"}, "method": {"name": "r²SCAN", "program": "dft", "known_error": "In our tests its isomer shifts missed 27 measured ones by 0.12 mm/s on average, and its splittings were typically a quarter off, and too large for tin(II)."}, "notes": ["The parameters are for atoms at rest. Velocities are for the γ ray of 23.87 keV. The splitting has the sign of eQVzz, for the excited level's tabulated quadrupole moment Q of −132 mb (Stone, IAEA, INDC(NDS)-0833, 2021).", "The isomer shift is against CaSnO₃ or SnO₂, from the density at the nucleus by a straight line that is fitted to the measured shifts of 27 sites. How well it ranks similar crystals hasn't been tested.", "Spin–orbit coupling is left out, which can move the gradients at and beside Sn. In our tests it moved some heavy elements' by next to nothing, and Bi's in Bi₂Se₃ by over half."], "caution": "The crystal's structure or ground state is in some doubt; see the notes after the results.", "structure": {"cell": {"a": 5.146, "b": 4.03, "c": 6.888}, "sites": [["Y", "2e", 0.25, 0, 0.2698], ["Ni", "2b", 0, 0.5, 0], ["Ni", "2e", 0.25, 0, 0.8834], ["Sn", "2f", 0.25, 0.5, 0.6608]], "relaxed_in": "r²SCAN", "starting_structure": "a calculated one from the Alexandria database"}, "values": {"sites": {"Sn": {"isomer_shift_mm_per_s": 1.79, "quadrupole_splitting_mm_per_s": -1.01, "Vzz_1e21_V_per_m2": 11.1, "asymmetry": 0.78, "Vzz_axis": "along a"}}}, "ground_state": {"method": "r²SCAN", "program": "dft", "energy_above_hull_meV_per_atom": 38, "magnetic_order": "none"}, "notes_on_the_results": {"notes": ["By Löwdin's projections, Sn's valence shell holds 1.43 s and 3.08 p electrons, of which the p orbital along the axis of Vzz holds 0.96 electrons, and the two across it 1.06 each on average. These counts move charge from anions to cations, so they compare only between sites with like neighbours, and to about 0.03 electron. In our tests an imbalance of under 0.2 electron followed the gradient poorly. In a few test crystals an s electron was worth about +3.6 mm/s of shift, and a p electron −0.4.", "The remaining notes are on the crystal's structure and ground state.", "Another structure of this formula, one built by analogy with a form of YPt₂Sn, in space group P6_3/mmc, lies 8 meV per atom below the crystal."]}, "run_times": {"this_property": ["r²SCAN single point with electric field gradients, 2 runs (8 atoms): 11 s (1,296 k-points) and 26 s (2,808 k-points) on 16 vCPUs (AMD EPYC).", "r²SCAN single point (8 atoms, 630 k-points): 37 s on 4 vCPUs (Intel Xeon).", "Together these used 12 vCPU-minutes."]}}